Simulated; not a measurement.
{"formula": "RbI", "space_group": "Fm-3m", "property": "the elastic constants, and the bulk, shear and Young's moduli", "method": {"name": "small strains, starting from the crystal as relaxed in vdW-DF-cx", "program": "VASP 6.6.1", "run_in": "vdW-DF-cx", "as_run": ["VASP strained the relaxed crystal, in vdW-DF-cx."], "in_general": "The cell is strained slightly along each independent direction, its atoms are relaxed, and the elastic constants are read from the stresses, in the ground state's own method and magnetic order. The moduli are Hill's means for a dense polycrystal at 0 K. They say how a perfect crystal gives at first, and nothing of when it yields or breaks. Our DFT code, VASP or ABINIT gives the forces and stresses, and our own scripts fit the constants to them. Outside our DFT code they also relax the atoms, and they correct VASP's stress for its cutoff."}, "notes": ["VASP strained the relaxed crystal, in vdW-DF-cx."], "caution": "Some of these results are doubtful; see the notes after them.", "structure": {"cell": {"a": 7.34}, "sites": [["Rb", "4a", 0, 0, 0], ["I", "4b", 0.5, 0.5, 0.5]], "relaxed_in": "vdW-DF-cx", "starting_structure": "a measured one from the Crystallography Open Database"}, "values": {"bulk_modulus_in_GPa": 10, "shear_modulus_in_GPa": 5, "Young's_modulus_in_GPa": 13}, "notes_on_the_results": {"notes": ["Elastic constants in GPa (atoms relaxed under strains of about 1%): C₁₁ = 27.8, C₁₂ = 1.7, C₄₄ = 2.5.", "A polycrystal, by Hill's mean: bulk modulus 10.4 GPa, shear modulus 5.2 GPa, Young's modulus 13.4 GPa, Poisson's ratio 0.28. The crystal is so anisotropic that the mean is only a rough guide, since Reuss's and Voigt's bounds put the shear modulus between 3.7 and 6.7 GPa."]}, "run_times": {"this_calculation": ["The learned potential PET-OMat, finite-difference Hessian to precondition DFT's relaxation, 2 runs (2 atoms): 1 s each on 4 vCPUs (AMD EPYC).", "VASP, vdW-DF-cx relaxation in a fixed cell for the elastic constants, 2 runs (2 atoms, 6×6×6 k-mesh, 1 step): 22 to 28 s each on 16 vCPUs (AMD EPYC).", "Together these used 13 vCPU-minutes."]}}